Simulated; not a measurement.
{"formula": "USi3", "space_group": "Pm-3m", "property": "electric field gradients and quadrupole couplings", "method": {"name": "r²SCAN", "program": "dft", "known_error": "In our tests on 74 crystals, none a known magnet or with a U, 83 quadrupole couplings lay typically 10% from the measured ones, but small ones can be far off, and in four salts with nearly degenerate d orbitals Fe's Mössbauer splittings were mostly 1.6 to 3 times too large."}, "notes": ["The gradients are for atoms at rest. Vzz is the tensor's principal value of largest size.", "Spin–orbit coupling is left out, which can move the gradients at and beside U. In our tests it moved some heavy elements' by next to nothing, and Bi's in Bi₂Se₃ by over half.", "The remaining notes are on the crystal's structure and ground state.", "A partly filled 5f shell has several states in r²SCAN, and a calculation can end in one that is up to 0.1 eV per atom above the lowest, with another gap and another ranking of the magnetic orders. In our tests, r²SCAN's volumes for metals with moments on uranium ran from 4% too small to 7% too large.", "DFT can miss strong correlation in the 5f bands of uranium, so the real states at the Fermi level may be quite different."], "caution": "The crystal's structure or ground state is in some doubt; see the notes after the results.", "values": {"sites": {"U": {"Vzz_1e21_V_per_m2": null}, "Si": {"Vzz_1e21_V_per_m2": 6.04, "asymmetry": 0.02, "Vzz_axis": "along ⟨100⟩"}}}, "structure": {"cell": {"a": 4.026}, "sites": [["U", "1a", 0, 0, 0], ["Si", "3c", 0, 0.5, 0.5]], "relaxed_in": "r²SCAN", "starting_structure": "a measured one from the Crystallography Open Database"}, "ground_state": {"method": "r²SCAN", "program": "dft", "energy_above_hull_meV_per_atom": 13, "magnetic_order": "antiferromagnetic"}, "notes_on_the_results": {"notes": ["In 10²¹ V/m², Vzz comes out as −3.06 (asymmetry 0.00) at U. That isn't given as a value, since the f shell may be partly filled, and this calculation can't be relied on for which of its orbitals are filled.", "Among the atoms of Si, Vzz lies along 3 different directions.", "By Löwdin's projections, Si's p orbital along the axis of Vzz holds 0.73 electrons, and the two across it 0.88 each on average. These counts move charge from anions to cations, so they compare only between sites with like neighbours, and to about 0.03 electron. In our tests an imbalance of under 0.2 electron followed the gradient poorly.", "The gradients are those of the magnetic state, whose order, uneven filling of the orbitals or slight distortion can give a site a gradient or an asymmetry that the structure's symmetry forbids. Where it makes a site's atoms differ, the largest is given. Vzz runs from +5.72 to +6.04 at Si.", "The remaining notes are on the crystal's structure and ground state.", "The ground state's moments on uranium are the spins alone, without the orbital moments that spin–orbit coupling brings. The real moments on uranium, and their order, may be quite different, and in many such metals they vanish.", "Only some starts reach its moments, and DFT often gives such a metal moments that the real one lacks, so this one's may not be real.", "In its magnetic order, a distortion strains the crystal by up to 0.7%, which is averaged out in the structure that is given.", "Spin–orbit coupling takes the ground state's density of states at the Fermi level from 0.46 to 0.72 per eV per atom. So large a change may come from a sharp peak, and is then unreliable.", "Spin–orbit coupling takes the ground state's largest spin moment from 1.10 to 0.72 μB."]}, "run_times": {"this_property": ["r²SCAN single point with electric field gradients, 2 runs (8 atoms, spin-polarised): 32 s (3,072 k-points) and 32 s (1,440 k-points) on 16 vCPUs (AMD EPYC).", "r²SCAN single point (8 atoms, 648 k-points, spin-polarised): 38 s on 4 vCPUs (AMD EPYC).", "Together these used 20 vCPU-minutes."]}}